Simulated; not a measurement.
{"formula": "Ca3GeO4Cl2", "space_group": "Pnma", "property": "infrared spectrum", "method": {"name": "r²SCAN, from the harmonic vibrations at Γ and the Born charges", "program": "dft", "known_error": "In our tests of r²SCAN on 200 measured infrared and Raman lines of 41 crystals, half of the frequencies were within 1.6% and nine in ten within 7%, soft ones worst, but no intensity was compared with a measurement."}, "notes": ["By symmetry, the optical modes are 17Ag + 13B1g + 17B2g + 13B3g, seen in Raman spectra alone; 16B1u + 12B2u + 16B3u, seen in infrared spectra alone; and 13Au, seen in neither.", "Only a few kinds of bond are examined in naming a mode's motion, so it may also stretch others.", "The lines are at their harmonic, transverse frequencies. Stability away from Γ wasn't calculated. Intensities are areas, averaged over directions and for a mole of the formula as it's written. A relative one has the largest as 100, and is null where symmetry forbids the line. Brackets give the direction of the field that is absorbed. Only the main shares of the kinetic energy are given.", "The remaining notes are on the crystal's structure and ground state.", "The gap in r²SCAN is typically 20 to 30% too narrow, by our tests."], "caution": "Some of these results are doubtful; see the notes after them.", "structure": {"cell": {"a": 11.614, "b": 10.354, "c": 5.721}, "sites": [["Ca", "4c", 0.0395, 0.25, 0.1006], ["Ca", "8d", 0.165, 0.5807, 0.3831], ["Ge", "4c", 0.2781, 0.25, 0.3216], ["O", "4c", 0.3353, 0.25, 0.6046], ["O", "4c", 0.3973, 0.25, 0.1275], ["O", "8d", 0.1963, 0.1177, 0.222], ["Cl", "8d", 0.0713, 0.0676, 0.7474]], "relaxed_in": "r²SCAN", "starting_structure": "a measured one from the Crystallography Open Database"}, "values": {"infrared_active_lines": 44, "strongest_line_cm-1": 710, "its_intensity_km_per_mol": 554, "total_intensity_km_per_mol": 4728, "highest_polar_longitudinal_frequency_cm-1": 786, "lines": [{"frequency_cm-1": 19, "symmetry": "B2u (∥ b)", "relative_intensity": 7, "raman_active": false, "kinetic_energy": "Cl 77%"}, {"frequency_cm-1": 42, "symmetry": "Au", "relative_intensity": null, "raman_active": false, "kinetic_energy": "Cl 89%"}, {"frequency_cm-1": 47, "symmetry": "B3g", "relative_intensity": null, "raman_active": true, "kinetic_energy": "Ca 44%, Cl 26%, Ge 17%"}, {"frequency_cm-1": 71, "symmetry": "B1u (∥ c)", "relative_intensity": 5, "raman_active": false, "kinetic_energy": "Cl 79%"}, {"frequency_cm-1": 74, "symmetry": "Ag", "relative_intensity": null, "raman_active": true, "kinetic_energy": "Ge 36%, Ca 34%, O 25%", "motion": "shifts GeO₄ groups"}, {"frequency_cm-1": 80, "symmetry": "B1g", "relative_intensity": null, "raman_active": true, "kinetic_energy": "Cl 81%, Ca 17%"}, {"frequency_cm-1": 82, "symmetry": "Au", "relative_intensity": null, "raman_active": false, "kinetic_energy": "Cl 47%, Ca 36%"}, {"frequency_cm-1": 82, "symmetry": "B3u (∥ a)", "relative_intensity": 4, "raman_active": false, "kinetic_energy": "Cl 78%"}, {"frequency_cm-1": 86, "symmetry": "B3g", "relative_intensity": null, "raman_active": true, "kinetic_energy": "Cl 45%, Ge 23%, Ca 22%"}, {"frequency_cm-1": 89, "symmetry": "B2g", "relative_intensity": null, "raman_active": true, "kinetic_energy": "Cl 30%, Ge 27%, Ca 22%"}, {"frequency_cm-1": 94, "symmetry": "Ag", "relative_intensity": null, "raman_active": true, "kinetic_energy": "Ge 38%, Ca 37%, O 22%", "motion": "shifts GeO₄ groups"}, {"frequency_cm-1": 94, "symmetry": "B3u (∥ a)", "relative_intensity": 2, "raman_active": false, "kinetic_energy": "Ca 44%, Cl 35%, O 17%"}, {"frequency_cm-1": 101, "symmetry": "B3g", "relative_intensity": null, "raman_active": true, "kinetic_energy": "Ca 51%, Cl 40%"}, {"frequency_cm-1": 103, "symmetry": "B1u (∥ c)", "relative_intensity": 1, "raman_active": false, "kinetic_energy": "Ca 46%, Cl 28%"}, {"frequency_cm-1": 103, "symmetry": "B2u (∥ b)", "relative_intensity": 0, "raman_active": false, "kinetic_energy": "Ca 66%, Cl 30%"}, {"frequency_cm-1": 105, "symmetry": "Au", "relative_intensity": null, "raman_active": false, "kinetic_energy": "Ca 65%, Cl 25%"}, {"frequency_cm-1": 107, "symmetry": "B1g", "relative_intensity": null, "raman_active": true, "kinetic_energy": "Ca 56%, Cl 37%"}, {"frequency_cm-1": 114, "symmetry": "Ag", "relative_intensity": null, "raman_active": true, "kinetic_energy": "Cl 96%"}, {"frequency_cm-1": 115, "symmetry": "B2g", "relative_intensity": null, "raman_active": true, "kinetic_energy": "Ca 44%, Ge 26%, O 22%"}, {"frequency_cm-1": 123, "symmetry": "B2g", "relative_intensity": null, "raman_active": true, "kinetic_energy": "Cl 77%"}, {"frequency_cm-1": 127, "symmetry": "B3u (∥ a)", "relative_intensity": 3, "raman_active": false, "kinetic_energy": "Ge 37%, Cl 21%, Ca 21%", "motion": "shifts GeO₄ groups"}, {"frequency_cm-1": 131, "symmetry": "Ag", "relative_intensity": null, "raman_active": true, "kinetic_energy": "Cl 46%, Ca 23%, O 22%"}, {"frequency_cm-1": 132, "symmetry": "B1u (∥ c)", "relative_intensity": 3, "raman_active": false, "kinetic_energy": "Cl 42%, Ge 26%, Ca 20%"}, {"frequency_cm-1": 141, "symmetry": "B2u (∥ b)", "relative_intensity": 0, "raman_active": false, "kinetic_energy": "Cl 63%, Ca 22%"}, {"frequency_cm-1": 142, "symmetry": "B1g", "relative_intensity": null, "raman_active": true, "kinetic_energy": "Ca 63%, Cl 26%"}, {"frequency_cm-1": 143, "symmetry": "B3u (∥ a)", "relative_intensity": 7, "raman_active": false, "kinetic_energy": "Ca 54%, Ge 26%"}, {"frequency_cm-1": 146, "symmetry": "B1g", "relative_intensity": null, "raman_active": true, "kinetic_energy": "Ca 40%, Cl 28%, Ge 17%"}, {"frequency_cm-1": 147, "symmetry": "B3g", "relative_intensity": null, "raman_active": true, "kinetic_energy": "Cl 79%"}, {"frequency_cm-1": 152, "symmetry": "Au", "relative_intensity": null, "raman_active": false, "kinetic_energy": "Ca 65%, Cl 19%"}, {"frequency_cm-1": 152, "symmetry": "B2u (∥ b)", "relative_intensity": 2, "raman_active": false, "kinetic_energy": "Ca 59%, Cl 21%"}, {"frequency_cm-1": 153, "symmetry": "Ag", "relative_intensity": null, "raman_active": true, "kinetic_energy": "Ca 87%"}, {"frequency_cm-1": 155, "symmetry": "B2g", "relative_intensity": null, "raman_active": true, "kinetic_energy": "Cl 48%, Ca 31%, O 16%"}, {"frequency_cm-1": 162, "symmetry": "Ag", "relative_intensity": null, "raman_active": true, "kinetic_energy": "Cl 49%, Ca 47%"}, {"frequency_cm-1": 165, "symmetry": "B3u (∥ a)", "relative_intensity": 66, "raman_active": false, "kinetic_energy": "Cl 48%, Ca 45%"}, {"frequency_cm-1": 167, "symmetry": "Au", "relative_intensity": null, "raman_active": false, "kinetic_energy": "Ca 69%, O 18%"}, {"frequency_cm-1": 169, "symmetry": "B1g", "relative_intensity": null, "raman_active": true, "kinetic_energy": "Ca 40%, Cl 26%, O 26%"}, {"frequency_cm-1": 171, "symmetry": "B3g", "relative_intensity": null, "raman_active": true, "kinetic_energy": "Ca 62%, O 23%"}, {"frequency_cm-1": 173, "symmetry": "B2g", "relative_intensity": null, "raman_active": true, "kinetic_energy": "Ca 50%, Cl 41%"}, {"frequency_cm-1": 176, "symmetry": "B1u (∥ c)", "relative_intensity": 10, "raman_active": false, "kinetic_energy": "Ca 43%, O 24%, Cl 24%"}, {"frequency_cm-1": 178, "symmetry": "B2u (∥ b)", "relative_intensity": 12, "raman_active": false, "kinetic_energy": "Ca 60%, Cl 23%, O 17%"}, {"frequency_cm-1": 181, "symmetry": "B1g", "relative_intensity": null, "raman_active": true, "kinetic_energy": "Ca 65%, O 17%, Cl 16%"}, {"frequency_cm-1": 181, "symmetry": "Au", "relative_intensity": null, "raman_active": false, "kinetic_energy": "Ge 52%, Cl 28%", "motion": "shifts GeO₄ groups"}, {"frequency_cm-1": 184, "symmetry": "B2g", "relative_intensity": null, "raman_active": true, "kinetic_energy": "O 34%, Cl 24%, Ca 21%"}, {"frequency_cm-1": 192, "symmetry": "B1g", "relative_intensity": null, "raman_active": true, "kinetic_energy": "Ge 38%, Ca 31%, Cl 20%"}, {"frequency_cm-1": 194, "symmetry": "Au", "relative_intensity": null, "raman_active": false, "kinetic_energy": "Ca 39%, Cl 36%, O 22%"}, {"frequency_cm-1": 205, "symmetry": "B3g", "relative_intensity": null, "raman_active": true, "kinetic_energy": "Ca 53%, O 21%, Cl 18%"}, {"frequency_cm-1": 208, "symmetry": "B2g", "relative_intensity": null, "raman_active": true, "kinetic_energy": "Ca 71%, Cl 17%"}, {"frequency_cm-1": 209, "symmetry": "Ag", "relative_intensity": null, "raman_active": true, "kinetic_energy": "Ca 58%, O 25%"}, {"frequency_cm-1": 210, "symmetry": "B3u (∥ a)", "relative_intensity": 6, "raman_active": false, "kinetic_energy": "Cl 39%, O 37%, Ca 21%"}, {"frequency_cm-1": 213, "symmetry": "B1u (∥ c)", "relative_intensity": 0, "raman_active": false, "kinetic_energy": "Ca 53%, Cl 29%"}, {"frequency_cm-1": 215, "symmetry": "B2u (∥ b)", "relative_intensity": 26, "raman_active": false, "kinetic_energy": "Ca 57%, Cl 37%"}, {"frequency_cm-1": 216, "symmetry": "B1g", "relative_intensity": null, "raman_active": true, "kinetic_energy": "O 39%, Ca 36%, Cl 25%"}, {"frequency_cm-1": 218, "symmetry": "Ag", "relative_intensity": null, "raman_active": true, "kinetic_energy": "Cl 44%, O 42%"}, {"frequency_cm-1": 218, "symmetry": "B3g", "relative_intensity": null, "raman_active": true, "kinetic_energy": "Cl 51%, Ca 38%"}, {"frequency_cm-1": 218, "symmetry": "B1u (∥ c)", "relative_intensity": 10, "raman_active": false, "kinetic_energy": "Cl 38%, Ge 27%, Ca 26%"}, {"frequency_cm-1": 222, "symmetry": "Au", "relative_intensity": null, "raman_active": false, "kinetic_energy": "Ca 64%, Cl 27%"}, {"frequency_cm-1": 223, "symmetry": "B3u (∥ a)", "relative_intensity": 3, "raman_active": false, "kinetic_energy": "Ca 35%, O 30%, Cl 28%"}, {"frequency_cm-1": 226, "symmetry": "B2g", "relative_intensity": null, "raman_active": true, "kinetic_energy": "Ca 60%, Ge 17%"}, {"frequency_cm-1": 226, "symmetry": "B1u (∥ c)", "relative_intensity": 26, "raman_active": false, "kinetic_energy": "Ca 52%, O 22%, Cl 17%"}, {"frequency_cm-1": 229, "symmetry": "B2u (∥ b)", "relative_intensity": 1, "raman_active": false, "kinetic_energy": "O 58%, Cl 21%, Ca 15%"}, {"frequency_cm-1": 233, "symmetry": "Au", "relative_intensity": null, "raman_active": false, "kinetic_energy": "O 75%", "motion": "turns GeO₄ groups"}, {"frequency_cm-1": 239, "symmetry": "B3g", "relative_intensity": null, "raman_active": true, "kinetic_energy": "O 45%, Ca 39%, Cl 15%"}, {"frequency_cm-1": 240, "symmetry": "Ag", "relative_intensity": null, "raman_active": true, "kinetic_energy": "Ca 52%, Cl 39%"}, {"frequency_cm-1": 246, "symmetry": "B1g", "relative_intensity": null, "raman_active": true, "kinetic_energy": "O 51%, Cl 34%"}, {"frequency_cm-1": 251, "symmetry": "B3u (∥ a)", "relative_intensity": 3, "raman_active": false, "kinetic_energy": "Ca 75%, O 17%"}, {"frequency_cm-1": 255, "symmetry": "B2g", "relative_intensity": null, "raman_active": true, "kinetic_energy": "Ca 37%, Cl 36%"}, {"frequency_cm-1": 256, "symmetry": "B1u (∥ c)", "relative_intensity": 47, "raman_active": false, "kinetic_energy": "Ca 44%, O 40%"}, {"frequency_cm-1": 267, "symmetry": "B1u (∥ c)", "relative_intensity": 10, "raman_active": false, "kinetic_energy": "Ca 75%"}, {"frequency_cm-1": 270, "symmetry": "Ag", "relative_intensity": null, "raman_active": true, "kinetic_energy": "Ca 80%"}, {"frequency_cm-1": 270, "symmetry": "B2g", "relative_intensity": null, "raman_active": true, "kinetic_energy": "O 53%, Ca 30%"}, {"frequency_cm-1": 273, "symmetry": "B2u (∥ b)", "relative_intensity": 9, "raman_active": false, "kinetic_energy": "O 51%, Ca 39%"}, {"frequency_cm-1": 281, "symmetry": "B3g", "relative_intensity": null, "raman_active": true, "kinetic_energy": "Ca 54%, O 31%"}, {"frequency_cm-1": 282, "symmetry": "B1u (∥ c)", "relative_intensity": 1, "raman_active": false, "kinetic_energy": "Ca 64%, O 33%"}, {"frequency_cm-1": 287, "symmetry": "B3u (∥ a)", "relative_intensity": 3, "raman_active": false, "kinetic_energy": "Ca 72%, O 15%"}, {"frequency_cm-1": 302, "symmetry": "B2u (∥ b)", "relative_intensity": 11, "raman_active": false, "kinetic_energy": "O 72%, Ca 21%", "motion": "turns GeO₄ groups"}, {"frequency_cm-1": 304, "symmetry": "B2g", "relative_intensity": null, "raman_active": true, "kinetic_energy": "Ca 85%"}, {"frequency_cm-1": 305, "symmetry": "B1g", "relative_intensity": null, "raman_active": true, "kinetic_energy": "O 71%, Ca 23%", "motion": "turns GeO₄ groups"}, {"frequency_cm-1": 305, "symmetry": "Au", "relative_intensity": null, "raman_active": false, "kinetic_energy": "O 74%, Ca 23%", "motion": "turns GeO₄ groups"}, {"frequency_cm-1": 306, "symmetry": "B3g", "relative_intensity": null, "raman_active": true, "kinetic_energy": "O 74%, Ca 18%", "motion": "turns GeO₄ groups"}, {"frequency_cm-1": 314, "symmetry": "Ag", "relative_intensity": null, "raman_active": true, "kinetic_energy": "Ca 51%, O 38%"}, {"frequency_cm-1": 317, "symmetry": "B3u (∥ a)", "relative_intensity": 34, "raman_active": false, "kinetic_energy": "Ca 56%, O 33%"}, {"frequency_cm-1": 338, "symmetry": "Au", "relative_intensity": null, "raman_active": false, "kinetic_energy": "O 93%", "motion": "bends GeO₄ groups"}, {"frequency_cm-1": 338, "symmetry": "B1g", "relative_intensity": null, "raman_active": true, "kinetic_energy": "O 93%", "motion": "bends GeO₄ groups"}, {"frequency_cm-1": 346, "symmetry": "B2u (∥ b)", "relative_intensity": 39, "raman_active": false, "kinetic_energy": "O 90%", "motion": "bends GeO₄ groups"}, {"frequency_cm-1": 346, "symmetry": "B3g", "relative_intensity": null, "raman_active": true, "kinetic_energy": "O 88%", "motion": "bends GeO₄ groups"}, {"frequency_cm-1": 351, "symmetry": "Ag", "relative_intensity": null, "raman_active": true, "kinetic_energy": "O 67%, Ge 21%", "motion": "bends GeO₄ groups"}, {"frequency_cm-1": 352, "symmetry": "B1u (∥ c)", "relative_intensity": 24, "raman_active": false, "kinetic_energy": "O 78%, Ge 17%", "motion": "bends GeO₄ groups"}, {"frequency_cm-1": 365, "symmetry": "B3u (∥ a)", "relative_intensity": 31, "raman_active": false, "kinetic_energy": "O 66%, Ge 19%", "motion": "bends GeO₄ groups"}, {"frequency_cm-1": 378, "symmetry": "B2g", "relative_intensity": null, "raman_active": true, "kinetic_energy": "O 71%, Ca 20%", "motion": "bends GeO₄ groups"}, {"frequency_cm-1": 405, "symmetry": "B2u (∥ b)", "relative_intensity": 89, "raman_active": false, "kinetic_energy": "O 84%", "motion": "bends GeO₄ groups"}, {"frequency_cm-1": 410, "symmetry": "B3g", "relative_intensity": null, "raman_active": true, "kinetic_energy": "O 84%", "motion": "bends GeO₄ groups"}, {"frequency_cm-1": 420, "symmetry": "B2g", "relative_intensity": null, "raman_active": true, "kinetic_energy": "O 83%", "motion": "bends GeO₄ groups"}, {"frequency_cm-1": 429, "symmetry": "Ag", "relative_intensity": null, "raman_active": true, "kinetic_energy": "O 81%", "motion": "bends GeO₄ groups"}, {"frequency_cm-1": 437, "symmetry": "Au", "relative_intensity": null, "raman_active": false, "kinetic_energy": "O 84%", "motion": "bends GeO₄ groups"}, {"frequency_cm-1": 439, "symmetry": "B3u (∥ a)", "relative_intensity": 9, "raman_active": false, "kinetic_energy": "O 81%", "motion": "bends GeO₄ groups"}, {"frequency_cm-1": 440, "symmetry": "B1u (∥ c)", "relative_intensity": 2, "raman_active": false, "kinetic_energy": "O 76%, Ca 16%", "motion": "bends GeO₄ groups"}, {"frequency_cm-1": 455, "symmetry": "Ag", "relative_intensity": null, "raman_active": true, "kinetic_energy": "O 87%", "motion": "bends GeO₄ groups"}, {"frequency_cm-1": 456, "symmetry": "B3u (∥ a)", "relative_intensity": 32, "raman_active": false, "kinetic_energy": "O 82%, Ge 15%", "motion": "bends GeO₄ groups"}, {"frequency_cm-1": 462, "symmetry": "B1g", "relative_intensity": null, "raman_active": true, "kinetic_energy": "O 85%", "motion": "bends GeO₄ groups"}, {"frequency_cm-1": 484, "symmetry": "B1u (∥ c)", "relative_intensity": 51, "raman_active": false, "kinetic_energy": "O 81%", "motion": "bends GeO₄ groups"}, {"frequency_cm-1": 499, "symmetry": "B2g", "relative_intensity": null, "raman_active": true, "kinetic_energy": "O 84%", "motion": "bends GeO₄ groups"}, {"frequency_cm-1": 676, "symmetry": "Ag", "relative_intensity": null, "raman_active": true, "kinetic_energy": "O 83%, Ge 17%", "motion": "stretches Ge–O antisymmetrically"}, {"frequency_cm-1": 678, "symmetry": "B3u (∥ a)", "relative_intensity": 34, "raman_active": false, "kinetic_energy": "O 82%, Ge 17%", "motion": "stretches Ge–O antisymmetrically"}, {"frequency_cm-1": 685, "symmetry": "B1u (∥ c)", "relative_intensity": 37, "raman_active": false, "kinetic_energy": "O 82%, Ge 18%", "motion": "stretches Ge–O antisymmetrically"}, {"frequency_cm-1": 691, "symmetry": "B2g", "relative_intensity": null, "raman_active": true, "kinetic_energy": "O 81%, Ge 19%", "motion": "stretches Ge–O antisymmetrically"}, {"frequency_cm-1": 710, "symmetry": "B2u (∥ b)", "relative_intensity": 100, "raman_active": false, "kinetic_energy": "O 84%, Ge 16%", "motion": "stretches Ge–O antisymmetrically"}, {"frequency_cm-1": 714, "symmetry": "B3g", "relative_intensity": null, "raman_active": true, "kinetic_energy": "O 84%, Ge 15%", "motion": "stretches Ge–O antisymmetrically"}, {"frequency_cm-1": 722, "symmetry": "Au", "relative_intensity": null, "raman_active": false, "kinetic_energy": "O 82%, Ge 17%", "motion": "stretches Ge–O antisymmetrically"}, {"frequency_cm-1": 739, "symmetry": "B1g", "relative_intensity": null, "raman_active": true, "kinetic_energy": "O 81%, Ge 18%", "motion": "stretches Ge–O antisymmetrically"}, {"frequency_cm-1": 743, "symmetry": "Ag", "relative_intensity": null, "raman_active": true, "kinetic_energy": "O 85%", "motion": "stretches Ge–O antisymmetrically"}, {"frequency_cm-1": 746, "symmetry": "B1u (∥ c)", "relative_intensity": 52, "raman_active": false, "kinetic_energy": "O 85%, Ge 15%", "motion": "stretches Ge–O antisymmetrically"}, {"frequency_cm-1": 748, "symmetry": "B3u (∥ a)", "relative_intensity": 12, "raman_active": false, "kinetic_energy": "O 91%", "motion": "stretches Ge–O"}, {"frequency_cm-1": 751, "symmetry": "B2g", "relative_intensity": null, "raman_active": true, "kinetic_energy": "O 94%", "motion": "stretches Ge–O"}, {"frequency_cm-1": 757, "symmetry": "Ag", "relative_intensity": null, "raman_active": true, "kinetic_energy": "O 95%", "motion": "stretches Ge–O"}, {"frequency_cm-1": 757, "symmetry": "B1u (∥ c)", "relative_intensity": 5, "raman_active": false, "kinetic_energy": "O 95%", "motion": "stretches Ge–O"}, {"frequency_cm-1": 772, "symmetry": "B3u (∥ a)", "relative_intensity": 23, "raman_active": false, "kinetic_energy": "O 89%", "motion": "stretches Ge–O"}, {"frequency_cm-1": 781, "symmetry": "B2g", "relative_intensity": null, "raman_active": true, "kinetic_energy": "O 84%, Ge 15%", "motion": "stretches Ge–O antisymmetrically"}]}, "ground_state": {"method": "r²SCAN", "program": "dft", "energy_above_hull_meV_per_atom": 4, "magnetic_order": "none"}, "notes_on_the_results": {"notes": ["The second strongest line, at 405 cm⁻¹, is 89% as strong as the strongest, so a small error could make them change places.", "The Born charges, as means over directions and each element's atoms, are 2.42 for Ca, 2.91 for Ge, −1.94 for O and −1.20 for Cl. A line's dipole needn't follow from the mean Born charges, since their principal values run from −2.62 to −1.57 for O and from −1.45 to −0.84 for Cl.", "The polar mode at 19 cm⁻¹ is so soft that a small error in the forces would move it far.", "The lowest vibration at Γ, at 19 cm⁻¹, is too near zero to tell whether the crystal would distort."]}, "run_times": {"this_property": ["r²SCAN DFPT Γ-point phonons, permittivity and Born charges with their ground state (40 atoms, 16 k-points, further k-points of its own for the field's response): 3.9 min on 16 vCPUs (Intel Xeon)."]}}